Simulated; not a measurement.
{"formula": "Sn5PSe4", "space_group": "I4/mmm", "property": "electric field gradients and quadrupole couplings", "method": {"name": "r²SCAN+rVV10", "program": "dft", "known_error": "In our tests on 74 crystals, 83 quadrupole couplings of various elements lay typically 10% from the measured ones, and within 25% four times in five, though small ones can be far off."}, "notes": ["The gradients are for atoms at rest. Vzz is the tensor's principal value of largest size. A site's number counts its element's sites in the structure's order.", "Spin–orbit coupling is left out, which can move the gradients at and beside Sn. In our tests it moved some heavy elements' by next to nothing, and Bi's in Bi₂Se₃ by over half."], "values": {"sites": {"Sn1": {"Vzz_1e21_V_per_m2": 8.36, "asymmetry": 0.0}, "Sn2": {"Vzz_1e21_V_per_m2": 1.9, "asymmetry": 0.0}, "Sn3": {"Vzz_1e21_V_per_m2": -6.74, "asymmetry": 0.0}, "P": {"Vzz_1e21_V_per_m2": -1.13, "asymmetry": 0.0, "Vzz_axis": "along c (towards a neighbouring Sn)"}, "Se1": {"Vzz_1e21_V_per_m2": -1.63, "asymmetry": 0.0}, "Se2": {"Vzz_1e21_V_per_m2": -2.91, "asymmetry": 0.0}}}, "structure": {"cell": {"a": 4.153, "c": 29.733}, "sites": [["Sn", "2a", 0, 0, 0], ["Sn", "4e", 0, 0, 0.2012], ["Sn", "4e", 0, 0, 0.4076], ["P", "2b", 0, 0, 0.5], ["Se", "4e", 0, 0, 0.0985], ["Se", "4e", 0, 0, 0.2994]], "relaxed_in": "r²SCAN+rVV10", "starting_structure": "a calculated one from the Alexandria database"}, "ground_state": {"method": "r²SCAN+rVV10", "program": "dft", "energy_above_hull_meV_per_atom": 68, "magnetic_order": "none"}, "notes_on_the_results": {"notes": ["By Löwdin's projections, P's p orbital along the axis of Vzz holds 1.24 electrons, and the two across it 1.24 each on average. These counts move charge from anions to cations, so they compare only between sites with like neighbours, and to about 0.03 electron. In our tests an imbalance of under 0.2 electron followed the gradient poorly.", "At Sn1, Sn2, Sn3, Se1 and Se2, a coarser mesh of k-points may change the gradient by up to a quarter, or by 0.04 × 10²¹ V/m² where it is small."]}, "run_times": {"this_property": ["r²SCAN+rVV10 single point with electric field gradients, 2 runs (10 atoms): 12 s (675 k-points) and 14 s (1,600 k-points) on 16 vCPUs (AMD EPYC).", "r²SCAN+rVV10 single point (10 atoms, 400 k-points): 36 s on 4 vCPUs (AMD EPYC).", "Together these used 9.3 vCPU-minutes."]}}